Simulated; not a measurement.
{"formula": "La4Sn2Bi", "space_group": "I-42d", "property": "relaxed structure and formation energy", "method": {"name": "r²SCAN", "program": "dft", "known_error": "On alloys and other crystals with few anions or none in our tests, it missed measured formation enthalpies by 0.05 eV per atom and volumes by 1.5% on average. Its competing phases and elements may have used any of our builds. Put on one zero, their energies agreed within 0.13 meV per atom in nine of ten, but about one magnetic run in fifty ended in another state."}, "notes": ["A learned potential took the relaxation's first steps, and DFT finished it. No distortion of lower symmetry was looked for, except any that an order of spins or orbitals brings, so the crystal may be unstable against one.", "The values with spin–orbit coupling rest on a further run, with no atom moved and the spins started along c. All the others leave it out.", "The hull is built from a list of measured and predicted phases of these elements, in the same method. Most of those were relaxed by a learned potential and then loosely by DFT, which in a few left the potential's cell as it was.", "Without spin–orbit coupling, which lowers free atoms of Tl, Pb, Bi and Po, the cohesive energy is too high.", "The states at the Fermi level are averaged over about 0.1 eV.", "The formation energy is relative to double hcp La, grey Sn and rhombohedral Bi.", "Our list of phases has no other structure of this formula, so none was compared.", "r²SCAN puts grey tin, the reference for Sn, about 0.1 eV per atom too far below white tin, the metal (against the real difference in Mehl et al., arXiv:2010.07168). So a metal's formation energy can be about 0.1 eV too high for each Sn atom, as our fit to measured intermetallics also finds, with a wide scatter. That changes its energy above the hull only where elemental Sn is a competing phase."], "caution": "Some of these results are doubtful; see the notes after them.", "values": {"formation_energy_eV_per_atom": -0.999, "energy_above_hull_meV_per_atom": 3, "cohesive_energy_eV_per_atom": 4.5, "band_gap_eV": 0.0, "states_at_fermi_level_per_eV_per_atom": 0.81, "unenhanced_sommerfeld_coefficient_mJ_per_K2_per_mol_of_atoms": 1.91, "density_g_per_cm3": 6.94, "volume_Å3_per_atom": 34.25, "magnetic_order": "ferromagnetic", "kind_of_order_is_decided_in_this_method": false, "net_moment_μB_per_formula_unit": 0.77, "formation_energy_with_spin_orbit_eV_per_atom": -0.995, "band_gap_with_spin_orbit_eV": 0.0, "states_at_fermi_level_with_spin_orbit_per_eV_per_atom": 0.78, "dimensions_of_bonding": 3, "is_polar": false, "nearest_neighbours_Å": {"La–Sn": 3.24, "La–Bi": 3.3}, "neighbours": {"La": "4 Sn (1 at 3.24, 1 at 3.28 and 2 at 3.55 Å), 2 Bi at 3.30 and 3.59 Å and 3 La (1 at 3.75, 1 at 3.79 and 1 at 3.89 Å)", "Sn": "8 La (2 at 3.24, 2 at 3.28 and 4 at 3.55 Å)", "Bi": "8 La (4 at 3.30 and 4 at 3.59 Å)"}, "lowest_mixture_of_other_formulas": [{"formula": "La5Sn3", "space_group": "P6_3/mcm", "share_of_atoms": 0.381, "formation_energy_eV_per_atom": -0.832, "structure_is_from": "the Materials Project"}, {"formula": "La4Sn3", "space_group": "I-43d", "share_of_atoms": 0.333, "formation_energy_eV_per_atom": -0.931, "structure_is_by_analogy": true}, {"formula": "LaBi", "space_group": "Fm-3m", "share_of_atoms": 0.286, "formation_energy_eV_per_atom": -1.312, "structure_is_from": "the Materials Project"}], "energy_above_that_mixture_meV_per_atom": 3}, "structure": {"cell": {"a": 9.863, "c": 9.858}, "sites": [["La", "16e", 0.0715, 0.1785, 0.309], ["Sn", "8d", 0.3729, 0.25, 0.125], ["Bi", "4a", 0, 0, 0]], "relaxed_in": "r²SCAN", "before_relaxation": {"source": "a guess, made by putting other elements into another crystal's structure, and relaxing or resizing it with learned potentials", "space_group": "I-42d", "cell": {"a": 9.816, "c": 9.826}, "sites": [["La", "16e", 0.07, 0.1796, 0.3093], ["Sn", "8d", 0.3758, 0.25, 0.125], ["Bi", "4a", 0, 0, 0]]}}, "notes_on_the_results": {"notes": ["The relaxed crystal is itself among the listed phases, one built by analogy with a form of La₄Ge₂Bi.", "The magnetic order is undecided, since the lowest states are too close to rank with confidence. DFT often gives a metal weak moments that the real one lacks, so this one's may not be real."]}, "run_times": {"relaxation_and_ground_state": ["The learned potential PET-MAD, first guess at the structure, which DFT may not use (14 atoms): 13 s on 4 vCPUs (Intel Xeon).", "r²SCAN single point, 3 runs (14 atoms): from 29 s (5×5×5 k-mesh, light settings) to 54 s (192 k-points) on 4 vCPUs (AMD EPYC), summing to 2.0 min.", "r²SCAN single point, 8 runs (14 atoms, spin-polarised): from 18 s to 2.1 min (both of those: 5×5×5 k-mesh, light settings) on 16 vCPUs (AMD EPYC), summing to 7.9 min.", "r²SCAN relaxation (14 atoms, 5×5×5 k-mesh, spin-polarised, 4 steps): 44 s on 16 vCPUs (AMD EPYC).", "r²SCAN single point with band energies (14 atoms, 192 k-points, bands at 59 k-points, spin-polarised): 83 s on 16 vCPUs (AMD EPYC).", "r²SCAN single point with density of states (14 atoms, 45 k-points, 360-point k-mesh for the density of states, spin-polarised): 33 s on 16 vCPUs (AMD EPYC).", "r²SCAN+SOC single point with density of states (14 atoms, 45 k-points, 360-point k-mesh for the density of states): 76 s on 16 vCPUs (AMD EPYC).", "Together these used 3.3 vCPU-hours."]}}